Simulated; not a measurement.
{"formula": "Ag2Mn3V3O12", "space_group": "C2/c", "property": "effective masses", "method": {"name": "r²SCAN+U without spin–orbit coupling or phonons, as the bare bands' conductivity masses, averaged over each edge's carriers at 300 K", "program": "The DFT code and BoltzTraP2 26.3.1"}, "notes": ["A carrier's mass is the harmonic mean over directions.", "The distance to the next band is the least at one k-point, among the states within 0.1 eV of the edge.", "A density-of-states mass is that of one band with both spins which would hold as many carriers.", "The moments are held in their order, which a real crystal may have lost at 300 K. Another order, even of nearly the same energy, can halve or double a heavy mass.", "These masses can depend strongly on the U, and with the same U two codes differed by a quarter in one of our tests. Real carriers in such a crystal may hop as small polarons, which are left out.", "Coordinates of k are in the reciprocal axes of the conventional cell.", "The remaining notes are on the crystal's structure and ground state.", "In our tests on oxides of divalent Mn or Ni, the gap in r²SCAN with a U was mostly too narrow, by up to 1.8 eV.", "r²SCAN+U can choose the wrong magnetic order, or give one to a crystal that really has none."], "caution": "Some of these results are doubtful; see the notes after them.", "values": {"electron_mass_mₑ": 6.5, "electron_masses_by_direction_mₑ": {"at 2° from a": 2.9, "at 2° from the normal to the ab plane": 11, "along b": 43}, "electron_density_of_states_mass_mₑ": 5.6, "effective_density_of_conduction_states_at_300_K_per_cm3": 3.3e+20, "conduction_bottom_at": "near k = (0.38, 0.03, −0.11)", "distance_to_the_next_conduction_band_of_its_spin_eV": 0.04, "distance_to_the_conduction_bottom_of_the_other_spin_eV": 1.52, "hole_mass_mₑ": 6.1, "hole_masses_by_direction_mₑ": {"along c": 2.8, "normal to the bc plane": 15, "along b": 16}, "hole_density_of_states_mass_mₑ": 5.0, "effective_density_of_valence_states_at_300_K_per_cm3": 2.8e+20, "valence_top_at": "zone-boundary point k = (0.5, 0.5, −0.5)", "distance_to_the_next_valence_band_of_its_spin_eV": 0.0, "distance_to_the_valence_top_of_the_other_spin_eV": 0.67}, "structure": {"cell": {"a": 11.863, "b": 13.162, "c": 6.831, "beta": 111.93}, "sites": [["Ag", "4a", 0, 0, 0], ["Ag", "4e", 0, 0.4967, 0.25], ["Mn", "4e", 0, 0.7703, 0.25], ["Mn", "8f", 0.209, 0.3394, 0.6197], ["V", "4e", 0, 0.2066, 0.25], ["V", "8f", 0.2279, 0.3883, 0.1209], ["O", "8f", 0.0411, 0.2781, 0.4817], ["O", "8f", 0.1146, 0.1271, 0.2525], ["O", "8f", 0.1216, 0.099, 0.8233], ["O", "8f", 0.1575, 0.4951, 0.6019], ["O", "8f", 0.1613, 0.3262, 0.8806], ["O", "8f", 0.2154, 0.3183, 0.3272]], "relaxed_in": "r²SCAN+U (U = 1.7 eV on Mn and 1 eV on V)", "starting_structure": "a calculated one from the Materials Project"}, "ground_state": {"method": "r²SCAN+U", "program": "dft", "energy_above_hull_meV_per_atom": 2, "magnetic_order": "ferromagnetic"}, "notes_on_the_results": {"notes": ["The gap of these bands, 0.32 eV, is well under HSE06's, 1.20, but HSE06 can overstate the gaps of such compounds, so either may be the nearer.", "The real crystal may be a metal, without these band edges.", "The remaining notes are on the crystal's structure and ground state.", "A distortion to a lower symmetry shifts atoms by up to 0.08 Å, which is averaged out in the structure that is given."], "on_the_method": {"known_error": "We have no test on magnets or on bands as narrow as its electrons' and holes', whose masses depend strongly on the functional and the U, and whose real carriers often hop as small polarons."}}, "run_times": {"this_property": ["r²SCAN+U single point with band energies, 9 runs (40 atoms, 96 k-points, spin-polarised): from 87 s (bands at 1 k-point) to 8.8 min (bands at 160 k-points) on 16 vCPUs (AMD EPYC), summing to 38 min.", "BoltzTraP2, band interpolation and Boltzmann transport (40 atoms, 6 bands, 467 irreducible k-points): 5 s on 4 vCPUs (AMD EPYC).", "Together these used 10 vCPU-hours."]}}